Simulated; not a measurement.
{"formula": "K2MgSi4O10", "space_group": "P-1", "property": "spin–orbit splittings at the band edges", "method": {"name": "r²SCAN with spin–orbit coupling", "program": "dft", "known_error": "In our tests on 11 semiconductors with no atom heavier than tellurium, r²SCAN's split-off energies were typically 5% under the measured ones (in Carrier and Wei, arXiv:cond-mat/0403409), while its gaps are usually too narrow, and its spin splittings have had only one test against measurement (Sakano et al., arXiv:1205.3005)."}, "notes": ["The bands, and so the gap, were made self-consistent with spin–orbit coupling, with no atom moved.", "The crystal has an inversion, which with time reversal keeps every level twofold, so no band's spins are split.", "Coordinates of k are in the reciprocal axes of the conventional cell.", "The remaining notes are on the crystal's structure and ground state.", "The gap in r²SCAN is typically 20 to 30% too narrow, by our tests."], "structure": {"cell": {"a": 7.111, "b": 8.207, "c": 9.93, "alpha": 105.16, "beta": 101.78, "gamma": 112.68}, "sites": [["K", "2i", 0.1778, 0.3113, 0.4974], ["K", "2i", 0.2345, 0.7321, 0.9172], ["Mg", "2i", 0.2392, 0.1866, 0.0888], ["Si", "2i", 0.1125, 0.8769, 0.2389], ["Si", "2i", 0.2759, 0.5984, 0.2862], ["Si", "2i", 0.3082, 0.1268, 0.7609], ["Si", "2i", 0.4285, 0.8135, 0.6308], ["O", "2i", 0.0764, 0.1255, 0.689], ["O", "2i", 0.0806, 0.926, 0.0941], ["O", "2i", 0.1123, 0.6702, 0.206], ["O", "2i", 0.176, 0.3756, 0.2113], ["O", "2i", 0.276, 0.9168, 0.6628], ["O", "2i", 0.2935, 0.6544, 0.4612], ["O", "2i", 0.342, 0.0338, 0.3725], ["O", "2i", 0.3688, 0.1667, 0.9317], ["O", "2i", 0.4694, 0.718, 0.7446], ["O", "2i", 0.4824, 0.2849, 0.7179]], "relaxed_in": "r²SCAN", "starting_structure": "a guess, made by putting other elements into another crystal's structure, and relaxing or resizing it with learned potentials"}, "values": {"r²SCAN_gap_without_the_coupling_eV": 5.04, "r²SCAN_gap_with_the_coupling_eV": 5.04, "valence_top_at": "zone-boundary point k = (0.5, −0.5, 0)", "conduction_bottom_at": "Γ", "valence_spin_splitting_meV": 0, "valence_spin_splitting_coefficient_α_eV_Å": 0, "conduction_spin_splitting_meV": 0, "conduction_spin_splitting_coefficient_α_eV_Å": 0}, "ground_state": {"method": "r²SCAN", "program": "dft", "energy_above_hull_meV_per_atom": 0, "magnetic_order": "none"}, "notes_on_the_results": {"notes": ["Without the coupling, neither edge is a threefold level that lies clear of the other bands, so no split-off energy is given."]}, "run_times": {"this_property": ["r²SCAN+SOC single point with band energies (34 atoms, 24 k-points, with a search for the band edges over many further k-points): 52 s on 16 vCPUs (Intel Xeon)."]}}